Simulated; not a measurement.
{"formula": "BaNiPdSb2", "space_group": "I-4m2", "property": "Bader charges", "method": {"name": "r²SCAN, with Bader's analysis of the density", "program": "our DFT code", "known_error": "In our tests on over 100 crystals, our DFT code's and VASP's mean charges of an element differed by 0.01 e in the median, and by about 0.3 e at most, in perchlorates, where our DFT code's match a calculation with all the electrons."}, "notes": ["A Bader charge is not an oxidation state: in a salt it's usually smaller, and in an alloy it also counts how the atoms share the space.", "Our own script averages the atoms' charges, and gives any maximum of the density on a bond between two like atoms of a non-metal or metalloid to those atoms.", "Electrons between the atoms, as in an electride, count as an atom's unless the density has a maximum there.", "The values leave out spin–orbit coupling."], "values": {"mean_charges_e": {"Ba": 1.29, "Ni": -0.17, "Pd": -0.59, "Sb": -0.27}, "mean_basin_volumes_Å3": {"Ba": 26.4, "Ni": 16.7, "Pd": 21.4, "Sb": 27.8}}, "structure": {"cell": {"a": 4.647, "c": 11.127}, "sites": [["Ba", "2a", 0, 0, 0], ["Ni", "2c", 0, 0.5, 0.25], ["Pd", "2d", 0, 0.5, 0.75], ["Sb", "4e", 0, 0, 0.3591]], "relaxed_in": "r²SCAN", "starting_structure": "a calculated one from the Alexandria database"}, "ground_state": {"method": "r²SCAN", "program": "our DFT code", "energy_above_hull_meV_per_atom": 44, "magnetic_order": "none"}, "run_times": {"this_property": ["Our DFT code, r²SCAN single point with Bader charges (5 atoms, 864 k-points): 24 s on 4 vCPUs (AMD EPYC)."]}}